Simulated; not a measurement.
{"formula": "LuNi2B2C", "space_group": "I4/mmm", "property": "sound speeds, the Debye temperature, and rough estimates of the thermal conductivity", "method": {"name": "Christoffel's equation for sound, starting from the crystal as relaxed in PBEsol", "program": "dft", "run_in": "PBEsol", "by_quantity": ["Debye temperature, longitudinal speed of sound, transverse speed of sound: PBEsol, from the elastic constants"], "in_general": "The elastic constants, from strained cells in the ground state's own method, give the speeds and the Debye temperature. Cahill's model gives the conductivity of a glass, and Slack's formula a rough one for the crystal, with no scattering calculated and the anharmonicity guessed from Poisson's ratio. In our test on 51 measured crystals, with r²SCAN's elastic constants, Slack's was typically off by a factor of 2.6, either way. The ground state's own program gives the stresses. Our own scripts fit the elastic constants to them, and apply the published formulas."}, "values": {"longitudinal_sound_speed_of_a_polycrystal_in_km/s": 5.97, "shear_sound_speed_of_a_polycrystal_in_km/s": 3.0, "Debye_mean_of_the_sound_speeds_in_km/s": 3.32, "highest_sound_speed_in_any_direction_in_km/s": 6.68, "lowest_sound_speed_in_any_direction_in_km/s": 2.59, "acoustic_impedance_of_a_polycrystal_in_MRayl": 52.6, "Debye_temperature_from_the_elastic_constants_in_K": 455, "least_lattice_thermal_conductivity_at_300_K_by_Cahill's_model_in_W/(m_K)": 1.19, "lattice_thermal_conductivity_at_300_K_by_Slack's_formula_in_W/(m_K)": null}, "structure": {"cell": {"a": 3.426, "c": 10.475}, "sites": [["Lu", "2a", 0, 0, 0], ["Ni", "4d", 0, 0.5, 0.25], ["B", "4e", 0, 0, 0.3578], ["C", "2b", 0, 0, 0.5]], "relaxed_in": "PBEsol", "starting_structure": "a calculated one from the Materials Project"}, "notes_on_the_results": {"notes": ["Sound, from the elastic constants by the DFT code's PBEsol: in a polycrystal 5.97 km/s lengthwise and 3.00 in shear, from a bulk modulus of 208 GPa, a shear modulus of 79.5 GPa and a density of 8.80 g/cm³. Its acoustic impedance is 52.6 MRayl.", "The three waves' speeds in km/s are 5.83, 4.20 and 2.59 along a; 6.13, 2.59 and 2.59 along c. Over all directions they range from 2.59 to 6.68.", "Debye temperature: 455 K, from a mean speed of 3.32 km/s, which is over the single crystal's directions and weights the slowest waves most.", "Cahill's model gives 1.19 W/(m K) at 300 K for the conductivity that its lattice would have as a glass, which is roughly the least that it could have.", "In PBEsol it is a metal, whose electrons carry and scatter heat, so Slack's estimate is left out."]}, "run_times": {"this_calculation": ["PBEsol relaxation in a fixed cell for the elastic constants, 4 runs (6 atoms, 20×20×20 k-mesh): from 47 s (4 steps) to 2.1 min (5 steps) on 16 vCPUs, summing to 4.9 min."]}}